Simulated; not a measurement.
{"formula": "Ra3CaAm2O9", "space_group": "P-3m1", "property": "relaxed structure and formation energy", "method": {"name": "r²SCAN", "program": "dft", "known_error": "On compounds of Pa to Cm in our tests, with or without rVV10, it missed over 50 measured formation enthalpies by 0.07 to 0.08 eV per atom and 147 volumes by 2.2% on average."}, "notes": ["DFT took every step of the relaxation. No distortion of lower symmetry was looked for, except any that an order of spins or orbitals brings, so the crystal may be unstable against one.", "The values with spin–orbit coupling rest on a further run, with no atom moved and the spins started along c. All the others leave it out. With Pa to Cm we haven't tested the coupling's effect on the formation energy against measurement, and it can differ much between functionals and between programs.", "The hull is built from a list of measured and predicted phases of these elements, in the same method. Most of those were relaxed by a learned potential and then loosely by DFT, which in a few left the potential's cell as it was.", "In our tests the cohesive energies of Th to Cm missed by up to 1 eV per atom.", "The density takes Am's mass number as 243.", "A label such as Ra1 counts that element's sites, in the structure's order.", "Our list of phases has no other structure of this formula, so none was compared.", "Nearly all the compounds of Am and Ra from which the hull is built are copies of like elements' compounds, so a missing competing phase is likelier than usual.", "A partly filled 5f shell has several states in r²SCAN, and a calculation can end in one that is up to 0.1 eV per atom above the lowest, with another gap and another ranking of the magnetic orders. In our tests against measurement, r²SCAN bound trivalent americium too weakly, by about 0.8 eV for each Am atom, and tetravalent by 0.4. So it can make americium divalent where it really isn't.", "The moments on americium are the spins alone, without the orbital moment, which opposes the spin and is usually as large or larger. The real moments on americium, and their order, may be quite different, or they may vanish.", "Radium and americium have no stable isotopes, so this crystal is radioactive.", "With spin–orbit coupling a gap in r²SCAN is usually too narrow, so it needn't be nearer the real one than the gap without.", "r²SCAN can choose the wrong magnetic order, or give one to a crystal that really has none."], "structure": {"cell": {"a": 6.181, "c": 7.592}, "sites": [["Ra", "1a", 0, 0, 0], ["Ra", "2d", "1/3", "2/3", 0.3447], ["Ca", "1b", 0, 0, 0.5], ["Am", "2d", "1/3", "2/3", 0.8347], ["O", "3e", 0.5, 0, 0], ["O", "6i", 0.1751, 0.8249, 0.6767]], "relaxed_in": "r²SCAN", "before_relaxation": {"source": "a guess, made by putting other elements into another crystal's structure, with its cell estimated from like compounds, by learned potentials and a fit to DFT's volumes", "space_group": "P-3m1", "cell": {"a": 6.247, "c": 7.663}, "sites": [["Ra", "1a", 0, 0, 0], ["Ra", "2d", "1/3", "2/3", 0.3523], ["Ca", "1b", 0, 0, 0.5], ["Am", "2d", "1/3", "2/3", 0.8317], ["O", "3e", 0.5, 0, 0], ["O", "6i", 0.1739, 0.8261, 0.6746]]}}, "values": {"formation_energy_eV_per_atom": -2.923, "energy_above_hull_meV_per_atom": 0, "cohesive_energy_eV_per_atom": 5.36, "band_gap_eV": 1.49, "gap_is_direct": true, "least_direct_gap_eV": 1.49, "density_g_per_cm3": 8.91, "volume_Å3_per_atom": 16.75, "magnetic_order": "antiferromagnetic", "kind_of_order_is_decided_in_this_method": true, "net_moment_μB_per_formula_unit": 0.0, "formation_energy_with_spin_orbit_eV_per_atom": -3.003, "band_gap_with_spin_orbit_eV": 1.22, "dimensions_of_bonding": 3, "is_polar": false, "nearest_neighbours_Å": {"Am–O": 2.08, "Ca–O": 2.31, "Ra–O": 3.04}, "neighbours": {"Ra1": "12 O at 3.09 Å [RaO₁₂ cuboctahedron]", "Ra2": "12 O (3 at 3.04, 6 at 3.10 and 3 at 3.17 Å) [RaO₁₂ cuboctahedron]", "Ca": "6 O at 2.31 Å [CaO₆ octahedron]", "Am": "6 O (3 at 2.08 and 3 at 2.18 Å) [AmO₆ octahedron]", "O1": "2 Am at 2.18 Å (180° apart) and 4 Ra (2 at 3.09 and 2 at 3.17 Å)", "O2": "1 Am at 2.08 Å, 1 Ca at 2.31 Å and 4 Ra (1 at 3.04, 1 at 3.09 and 2 at 3.10 Å)"}, "shortest_distances_of_other_pairs_Å": {"Ra–Am": 3.72, "Ra–Ca": 3.76}, "lowest_mixture_of_other_formulas": [{"formula": "Ra4CaAm3O12", "space_group": "Im-3m", "share_of_atoms": 0.667, "formation_energy_eV_per_atom": -2.954, "structure_is_by_analogy": true}, {"formula": "Ra2CaAmO6", "space_group": "C2/m", "share_of_atoms": 0.333, "formation_energy_eV_per_atom": -2.829, "structure_is_by_analogy": true}], "energy_above_that_mixture_meV_per_atom": -11}, "notes_on_the_results": {"notes": ["Through its 12 O, Ra1 shares faces with 6 Ra, 2 Ca and 6 Am, and corners with 12 Ra. Through its 12 O, Ra2 shares faces with 6 Ra, 3 Ca and 5 Am, and corners with 12 Ra. Through its 6 O, Ca shares faces with 8 Ra, and corners with 6 Am. Through its 6 O, Am shares faces with 8 Ra, and corners with 3 Ca and 3 Am (Am–O–Am 180°).", "The formation energy is relative to bcc Ra, fcc Ca, distorted double hcp Am (antiferromagnetic in r²SCAN, unlike the real metal) and O₂ molecules.", "The relaxed crystal is itself among the listed phases, one built by analogy with a form of Ba₃CaU₂O₉.", "The band gap is direct, at Γ. r²SCAN puts the filled 5f levels of americium too high and the empty ones too low, so the real gap may be much wider than r²SCAN's, as it was by 1.5 to 2 eV in our tests of three dioxides."]}, "run_times": {"relaxation_and_ground_state": ["r²SCAN single point, 6 runs (15 atoms, spin-polarised): from 40 s (100 k-points, light settings) to 2.6 min (144 k-points) on 4 vCPUs (Intel Xeon), summing to 7.0 min.", "r²SCAN single point, 9 runs (30 atoms, spin-polarised, light settings): from 13 s (50 k-points) to 3.8 min (72 k-points) on 16 vCPUs, summing to 14 min.", "r²SCAN relaxation (15 atoms, 100 k-points, spin-polarised, 7 steps): 71 s on 16 vCPUs (Intel Xeon).", "r²SCAN single point with band energies, 2 runs (15 atoms, 144 k-points, spin-polarised): 49 s (bands at 7 k-points) and 54 s (bands at 38 k-points) on 16 vCPUs (Intel Xeon).", "r²SCAN single point with band energies (15 atoms, 36 k-points, bands at 6 k-points, spin-polarised): 38 s on 4 vCPUs (Intel Xeon).", "r²SCAN+SOC single point with band energies, 2 runs (15 atoms, 36 k-points): 36 s (bands at 6 k-points) and 5.3 min (with a search for the band edges over many further k-points) on 16 vCPUs.", "Together these used 6.5 vCPU-hours."]}}